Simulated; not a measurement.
{"material": "amorphous Zn₅₃Sn₂₈Ga₁₉ oxide", "family": "amorphous oxide semiconductors", "design": {"base": "Zn", "second": "Sn", "second_percent": 28, "third": "Ga", "third_percent": 19, "fourth": null, "fourth_percent": 0}, "nominal_atomic_percent": {"Ga": 8.0, "O": 57.89, "Sn": 11.79, "Zn": 22.32}, "method": "One cell of this glass, which learned potentials quenched from the melt and DFT then relaxed. One cell's values scatter about the glass's. Springs kept the hot anions from pairing. So fast a quench leaves more disorder than a real glass has, and the composition may really crystallise or unmix. VASP then calculated the cells in r²SCAN+rVV10 at one k-point, without spin. A cell counts as relaxed if no force is over 0.15 eV/Å. A learned potential proposes how the ions follow a strain or a field, and directions in which it slides are pinned. That can leave one cell's modulus a fifth too high. The moduli are Voigt's averages, an upper bound. Neighbours are counted within 1.32 times the cation's usual distance to its three nearest anions, and their means are over the cations. The mean bond length averages each kind of bond's median. The formation energy is from the elements' crystals and molecules, whose runs had their own cutoff and k-meshes, with no correction. The electrons' responses are plain r²SCAN's. ε∞ is from our DFT code, by perturbation theory on a 3×3×3 mesh, with the cells as VASP had relaxed them. The ions' part of κ is VASP's, with Born charges from a finite field at one k-point. The spectrum is VASP's, of independent electrons on a 3×3×3 mesh, with the empty bands raised by HSE06's shift. Tauc's line is fitted where α is 30,000 to 200,000 per cm, and no gap is given where it ends well below the cells' lowest transitions. The index is at 633 nm, from our DFT code's ε∞, with that spectrum's dispersion.", "check_against_measurements": {"summary": "Against measurements on dense films and bulk glasses of oxides and oxynitrides, this method's mean error, and its root-mean-square error in a change, were: density 1% low and 5% (45 cases); Young's modulus 18% low and 21% (29 cases); index 1% high and 3% (34 cases); dielectric constant κ 3% low and 37% (76 cases); Tauc gap 13% low and 23% (31 cases, and 1 with no value). Over amorphous materials of all sorts, they were 1% high and 2% for 50 bond lengths, and 1% high and 13% for 53 coordination numbers. No formation energy or thermal conductivity was compared. Those cases had ε∞ from VASP's finite field at one k-point, so the index and κ with our DFT code's ε∞ haven't been compared with measurements.", "properties": {"density": {"bar": "met", "least_change_taken_as_resolved": "12%"}, "Young's modulus": {"bar": "missed, with an error in a change of 21% (23% among films), against a bar of 11% and 64% for predicting no change", "least_change_taken_as_resolved": "26%"}, "refractive index": {"bar": "missed, with an error in a change of 4.1% among films, against a bar of 3.5% and 19% for predicting no change", "least_change_taken_as_resolved": "7%"}, "dielectric constant κ": {"bar": "missed, with an error in a change of 37% (45% among films), against a bar of 15% and 90% for predicting no change", "least_change_taken_as_resolved": "57%"}, "mean bond length": {"bar": "missed, with an error in a change of 2.7% among films, against a bar of 2% and 22% for predicting no change", "least_change_taken_as_resolved": "4%"}, "mean coordination number": {"bar": "missed, with an error in a change of 13% (15% among films), against a bar of 10% and 69% for predicting no change", "least_change_taken_as_resolved": "17%"}}}, "atoms_in_the_cell": {"Ga": 8, "O": 59, "Sn": 12, "Zn": 23}, "density_g_per_cm3": 5.781, "youngs_modulus_gpa": 102.408, "mean_coordination": 4.837, "mean_bond_length_angstrom": 2.01, "formation_energy_ev_per_atom": -1.715, "static_dielectric_constant": 12.309, "refractive_index": 2.061, "bulk_modulus_gpa": 95.877, "shear_modulus_gpa": 38.733, "electronic_dielectric_constant": 4.043, "hse06_gap_between_levels_at_gamma_ev": 2.492, "failures": [], "structure_from_the_learned_potential": {"cubic_cell_side_angstrom": 10.847, "positions_angstrom": {"Ga": [[3.448, 5.094, 10.647], [2.021, 8.964, 6.066], [7.839, 6.901, 5.88], [7.078, 5.84, 2.675], [9.465, 4.977, 8.508], [10.542, 8.439, 3.777], [3.51, 1.753, 2.954], [1.032, 0.397, 4.347]], "O": [[2.652, 0.197, 3.516], [6.789, 1.833, 0.011], [6.292, 3.04, 5.86], [5.559, 4.572, 3.012], [5.293, 1.89, 8.036], [8.389, 8.309, 7.017], [6.706, 10.187, 1.151], [10.728, 3.612, 7.765], [9.359, 1.17, 0.45], [10.391, 4.37, 2.086], [3.831, 0.996, 1.292], [5.284, 1.628, 3.499], [0.205, 6.741, 0.157], [8.119, 4.601, 3.889], [9.206, 9.701, 3.026], [9.636, 4.009, 10.193], [7.555, 10.697, 8.563], [7.4, 4.818, 0.969], [4.185, 3.466, 10.781], [2.862, 4.182, 6.454], [3.808, 1.296, 5.836], [0.843, 9.102, 2.203], [3.773, 9.106, 5.682], [5.428, 9.242, 3.686], [10.801, 1.072, 2.929], [0.562, 9.587, 4.989], [3.601, 6.401, 4.256], [8.688, 1.12, 5.685], [5.938, 7.414, 6.656], [2.612, 5.612, 1.383], [0.46, 4.718, 5.016], [8.25, 2.561, 7.858], [2.431, 8.573, 9.336], [4.609, 6.438, 10.219], [2.751, 0.878, 9.197], [7.798, 1.984, 2.714], [8.558, 6.387, 9.757], [10.629, 0.935, 8.61], [10.746, 8.858, 8.626], [2.066, 5.205, 9.458], [6.75, 6.833, 4.306], [1.138, 10.747, 0.191], [1.196, 2.82, 0.368], [6.35, 4.619, 9.029], [8.906, 6.712, 2.363], [1.433, 7.339, 6.461], [0.694, 1.711, 5.577], [9.092, 9.358, 0.252], [0.703, 6.869, 3.422], [8.41, 5.419, 6.911], [10.809, 6.155, 8.13], [9.558, 7.186, 4.977], [6.158, 10.501, 6.275], [6.525, 7.226, 1.38], [3.826, 8.859, 0.916], [1.985, 10.401, 7.188], [4.829, 9.765, 8.47], [2.49, 3.222, 3.28], [6.367, 8.134, 9.573]], "Sn": [[4.313, 8.42, 9.901], [6.653, 9.009, 7.703], [6.645, 6.144, 10.335], [9.984, 5.494, 3.744], [6.67, 3.169, 3.864], [10.433, 10.492, 1.418], [7.815, 0.089, 10.506], [4.98, 7.677, 4.885], [3.821, 0.405, 7.599], [1.184, 10.322, 9.054], [7.028, 1.263, 7.006], [10.077, 1.951, 6.96]], "Zn": [[5.676, 2.946, 9.717], [4.37, 3.089, 6.491], [3.662, 4.996, 2.888], [1.274, 7.065, 9.241], [8.095, 8.479, 1.839], [1.407, 7.188, 1.634], [1.447, 4.79, 7.619], [8.229, 3.009, 0.888], [10.591, 2.295, 9.994], [0.776, 4.738, 0.113], [9.342, 5.611, 0.724], [1.744, 3.289, 5.165], [5.852, 1.042, 1.632], [1.832, 6.16, 5.001], [0.709, 2.862, 2.264], [10.328, 7.675, 6.963], [4.701, 10.713, 4.729], [9.693, 7.919, 9.899], [7.065, 4.206, 7.322], [8.854, 0.727, 3.779], [2.587, 10.192, 1.565], [2.9, 2.021, 10.725], [5.448, 8.794, 1.881]]}}, "structure_relaxed_by_dft": {"cubic_cell_side_angstrom": 10.836, "positions_angstrom": {"Ga": [[3.45, 5.08, 10.62], [2.015, 8.939, 6.062], [7.829, 6.897, 5.88], [7.07, 5.834, 2.673], [9.441, 4.959, 8.511], [10.525, 8.42, 3.769], [3.519, 1.751, 2.946], [1.04, 0.39, 4.36]], "O": [[2.662, 0.193, 3.519], [6.79, 1.818, 0.004], [6.286, 3.037, 5.851], [5.556, 4.56, 3.017], [5.277, 1.904, 8.023], [8.376, 8.324, 7.001], [6.71, 10.162, 1.151], [10.725, 3.593, 7.78], [9.362, 1.159, 0.448], [10.387, 4.369, 2.081], [3.846, 0.984, 1.287], [5.294, 1.625, 3.505], [0.207, 6.733, 0.165], [8.12, 4.597, 3.901], [9.198, 9.694, 3.016], [9.597, 3.985, 10.202], [7.547, 10.695, 8.546], [7.384, 4.815, 0.969], [4.199, 3.458, 10.806], [2.872, 4.224, 6.422], [3.774, 1.321, 5.824], [0.854, 9.088, 2.202], [3.769, 9.099, 5.669], [5.445, 9.239, 3.688], [10.801, 1.06, 2.926], [0.553, 9.565, 4.991], [3.602, 6.41, 4.224], [8.675, 1.125, 5.673], [5.915, 7.413, 6.661], [2.598, 5.6, 1.371], [0.454, 4.697, 5.022], [8.244, 2.571, 7.857], [2.426, 8.565, 9.321], [4.596, 6.441, 10.202], [2.734, 0.901, 9.171], [7.809, 1.987, 2.696], [8.538, 6.382, 9.745], [10.599, 0.914, 8.603], [10.734, 8.849, 8.603], [2.057, 5.184, 9.441], [6.74, 6.826, 4.306], [1.145, 10.733, 0.187], [1.199, 2.811, 0.375], [6.311, 4.629, 9.018], [8.896, 6.714, 2.369], [1.453, 7.304, 6.474], [0.687, 1.711, 5.582], [9.094, 9.34, 0.246], [0.709, 6.848, 3.419], [8.391, 5.409, 6.911], [10.781, 6.149, 8.127], [9.552, 7.177, 4.981], [6.128, 10.507, 6.274], [6.503, 7.219, 1.383], [3.801, 8.837, 0.917], [1.984, 10.387, 7.175], [4.817, 9.771, 8.472], [2.489, 3.222, 3.273], [6.367, 8.138, 9.568]], "Sn": [[4.306, 8.418, 9.891], [6.641, 9.011, 7.697], [6.631, 6.145, 10.33], [9.98, 5.483, 3.745], [6.682, 3.16, 3.859], [10.428, 10.474, 1.41], [7.818, 0.08, 10.49], [4.976, 7.676, 4.879], [3.813, 0.412, 7.581], [1.182, 10.311, 9.039], [7.018, 1.276, 6.997], [10.061, 1.942, 6.961]], "Zn": [[5.679, 2.941, 9.716], [4.361, 3.102, 6.488], [3.658, 4.981, 2.876], [1.277, 7.047, 9.227], [8.065, 8.483, 1.831], [1.429, 7.198, 1.634], [1.434, 4.793, 7.594], [8.251, 3.01, 0.846], [10.602, 2.3, 9.972], [0.802, 4.741, 0.179], [9.334, 5.619, 0.723], [1.753, 3.274, 5.159], [5.872, 1.042, 1.638], [1.843, 6.14, 4.995], [0.696, 2.841, 2.267], [10.317, 7.664, 6.947], [4.69, 10.715, 4.714], [9.688, 7.904, 9.874], [7.021, 4.219, 7.31], [8.854, 0.723, 3.768], [2.587, 10.188, 1.57], [2.904, 2.013, 10.718], [5.422, 8.788, 1.884]]}}, "run_times": ["r²SCAN response to a field in our DFT code, 4 runs (100 to 102 atoms): 29 to 36 s each on one H100."]}